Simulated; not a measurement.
{"step": "MoI2* → MoI* + I*", "face": "hexagonal MoSi₂(10-11)", "about": "Part of a network of reactions for the thermal atomic layer deposition of MoSi2 on itself. The slab was cut from the crystal at rev-vdW-DF2's lattice (a = 4.612, c = 6.600 Å), and is 6.8 Å thick, with its lowest 45% of atoms held and Si outermost. In rev-vdW-DF2 it had the lowest surface energy, by only 0.7%, of 24 endings of 6 low-index faces that aren't polar, each in its smallest cell, at chemical potentials midway between those of the film's equilibria with its two neighbouring solids. In rev-vdW-DF2's tests of this slab with Cl, CO and an adatom, a finer k-mesh than the energies' moved an energy of adsorption by up to 0.02 eV (1.5%), a wider cell (where the site was the same) by 0.02 eV (1.3%), and more held layers by 0.03 eV (2.0%), where the percentages are of those energies' mean size. The solid MoSi2 of a cycle's reactions is the usual form, against which this one's static energy is +0.028 eV an atom in rev-vdW-DF2. The film is taken to be this form of the crystal, though it may grow in another, or be amorphous.", "method": "Plane-wave PAW DFT in our DFT code. rev-vdW-DF2 made the structures and vibrations, from starts that learned potentials proposed, and r²SCAN+rVV10, optB88-vdW and RPBE are single points on those structures. optB88-vdW is close kin to rev-vdW-DF2, so their agreement shows little, and RPBE has no dispersion, so it binds large fragments too weakly. A star marks what is adsorbed. Each fragment is alone in its cell on a clean face, where a film that grows is crowded and rough. Energies are electronic, with no zero-point energy unless they say so. The slab is Mo18Si42, with its lowest 27 atoms held, in a cell of 1.07 nm² by 22.5 Å, with a dipole correction. Its k-mesh is 2×2 shifted for structures and 3×3 for energies, which are extrapolated from a Gaussian smearing of 0.2 eV. Each energy had a search for lower electronic states. rev-vdW-DF2's also tested for a magnet, and the other methods have spin only where it found one. Wavenumbers are with the slab held still, so by the reduced mass the stretch of a bond to one of its atoms is too low, by up to about half where that atom is much the lighter. Reactants and products are each at their lowest found, and apart, from runs that aren't among those timed here. Atoms count as bonded within 1.22 times the sum of their covalent radii plus 0.1 Å, and hollows of different stacking aren't told apart.", "search": "The learned potential PET-MAD began 18 scans and 40 guesses with the bonds half made, and refined the lowest, which it also tried at 24 other places. Another learned potential climbed from 32 copies of the lowest tops. DFT tried 2 of the lowest paths, and a lower one may exist. Moves between sites and conformers are taken to be faster than the step. One calculator jumped between all these structures, which is the likely cause of any warning on its trajectory's energy.", "known_errors": ["Against 15 barriers of small molecules on Ru, Rh, Ir and NiAl, derived from measurements (three are those of functionals that match molecular beams, one of them RPBE), the mean absolute error was 0.41 eV (46% of the mean size) in rev-vdW-DF2, 0.50 (55%) in r²SCAN+rVV10, 0.35 (39%) in optB88-vdW and 0.16 (18%) in RPBE. On average rev-vdW-DF2 put the 7 from the gas 0.56 eV (77%) too low, the 5 splittings on the surface 0.29 eV (31%) too low and the 3 recombinations 0.28 eV (22%) too high. In rev-vdW-DF2, 29 differences between them of over 0.2 eV (0.87 on average) were 58% off, and 86% had the right sign. So rev-vdW-DF2 missed our pass mark (0.2 eV and 25%, with differences under 50% off and 85% right in sign). RPBE met it. Trends between faces are barely tested. No measured case had a halogen, a precursor or a large ligand, or was on Mo or a silicide.", "In all 26 whole reactions that were checked against tabulated enthalpies (of metal halides, carbonyls and RuO₄), all four methods put the way from the gaseous precursor to the film too far uphill, by a mean 1.6 to 1.9 eV a molecule (47% to 57% of the mean size). Their spread doesn't show this error, and how it's shared among the steps is unknown.", "A random 162 steps were searched again on PET-MAD alone, about three times as hard and from another seed. In rev-vdW-DF2 its top was over 0.1 eV lower (about 14% of a typical barrier) in 24, and that much higher in 11. Only 10 of the lower ones were converged saddles that lead to the products, and those were at most 0.5 eV lower.", "As a test of the program alone, VASP made r²SCAN+rVV10 single points on the same structures for 1099 steps of smaller fragments without spin. Its barriers differed from our DFT code's by a mean 0.004 eV (0.6% of their mean size), and by at most 0.03."], "outcome": "The top is a saddle that was converged on DFT's forces, with a negative curvature along its mode. DFT relaxations from its two sides gave the structures before and after it. Those could stop at 0.05 eV/Å, so either may be a shelf and no true minimum.", "top_above_the_reactants_eV": {"rev-vdW-DF2": 0.24, "r²SCAN+rVV10": 0.27, "optB88-vdW": 0.25, "RPBE": 0.33, "range": "0.09 eV, 33% of their mean size (0.03 eV without RPBE)"}, "reaction_energy_eV": {"rev-vdW-DF2": -0.25, "r²SCAN+rVV10": -0.31, "optB88-vdW": -0.27, "RPBE": -0.2, "range": "0.11 eV, 43% of their mean size (0.06 eV without RPBE)", "signs": "agree"}, "rates": {"about": "By transition-state theory, at kT/h over the highest in free energy of the top and the two sides, with no tunnelling, diffusion or count of equivalent paths. Where two fragments meet, a constant is per site, and is to be multiplied by both coverages. The adsorbate's atoms vibrate harmonically on a rigid slab, with imaginary modes and those under 50 cm⁻¹ raised to that, which understates the entropy of what is loosely bound.", "°C": [200, 300, 400], "forward": {"rev-vdW-DF2_zero_point_change_to_the_top_eV": -0.01, "rev-vdW-DF2_prefactor_over_the_top_at_300_°C_per_s": "1.5e+12", "log10_rate_constant_per_s": {"rev-vdW-DF2": [9.6, 10.1, 10.4], "r²SCAN+rVV10": [9.3, 9.8, 10.2], "optB88-vdW": [9.6, 10.0, 10.4], "RPBE": [8.7, 9.3, 9.7], "range": [0.9, 0.8, 0.7], "range_without_RPBE": [0.3, 0.3, 0.2]}}, "backward": {"rev-vdW-DF2_zero_point_change_to_the_top_eV": -0.01, "rev-vdW-DF2_prefactor_over_the_top_at_300_°C_per_s": "3.2e+12", "log10_rate_constant_per_s": {"rev-vdW-DF2": [7.4, 8.3, 8.9], "r²SCAN+rVV10": [6.4, 7.4, 8.2], "optB88-vdW": [7.1, 8.1, 8.8], "RPBE": [6.9, 7.9, 8.6], "range": [1.0, 0.9, 0.7], "range_without_RPBE": [1.0, 0.9, 0.7]}}}, "in_rev-vdW-DF2": {"apart": {"MoI2*": "Mo to 1 Mo and 4 Si; I to 1 Si", "MoI*": "Mo to 2 Mo and 3 Si", "I*": "I to 1 Mo and 1 Si"}, "along_the_path": {"before": {"eV_against_the_top_on_the_structures_mesh": -0.01, "parting_Mo1–I2_Å": 2.95, "bonded": "Mo to 1 Mo and 4 Si; I to 1 Mo and 1 Si"}, "top": {"eV_against_the_top_on_the_structures_mesh": 0.0, "parting_Mo1–I2_Å": 3.02, "bonded": "Mo to 1 Mo and 4 Si; I to 1 Mo and 1 Si"}, "after": {"eV_against_the_top_on_the_structures_mesh": -0.35, "parting_Mo1–I2_Å": 4.38, "bonded": "Mo to 1 Mo and 4 Si; I to 1 Mo and 1 Si"}}, "at_the_top": {"bonds_to_the_slab_Å": {"Mo1–Si(s)": [2.48, 2.5, 2.5, 2.52], "Mo1–Mo(s)": [3.11], "I2–Si(s)": [2.87], "I2–Mo(s)": [3.02]}, "own_bonds_Å": {"Mo1–I2": 3.02, "Mo1–I3": 2.63}, "bader_charge_e": -0.23, "bader_charges_e": {"Mo1": 0.44, "I2": -0.29, "I3": -0.37}, "work_function_eV": {"clean": 5.07, "with_it": 5.02}, "d_band_centre_of_the_bonded_atoms_when_clean_eV": -0.19, "largest_move_of_a_slab_atom_Å": 0.97, "wavenumbers_cm-1": "16i 19 42 75 94 100 128 198 259", "structure_Å": "Mo1 0.00 0.00 1.00; I2 1.80 -2.35 1.60; I3 -0.75 1.44 3.07; Mo(s) 0.08 1.50 -1.72; Si(s) 0.95 -0.87 -1.14; Si(s) -2.03 0.30 -0.46; Si(s) 1.94 1.21 0.05; Si(s) -1.13 -1.99 0.00; Mo(s) 2.93 -2.46 -1.21; Si(s) -0.09 -4.05 0.26"}}, "notes_on_the_results": {"doubts": ["I* moves an atom of the slab by 0.85 Å, so it doesn't simply lie on the face as that was cut.", "The top moves an atom of the slab by 0.97 Å, so it doesn't simply lie on the face as that was cut."]}, "run_times": ["a search for a fragment's poses with the learned potential PET-MAD (63 atoms): 659 s on 16 vCPUs (Intel Xeon).", "a search for a step's saddles with the learned potential PET-MAD (63 atoms): 666 s on 16 vCPUs (Intel Xeon).", "rev-vdW-DF2 search for a saddle and its ends in our DFT code, with the learned potential PET-MAD choosing the steps (63 atoms): 808 s on 16 vCPUs (Intel Xeon).", "rev-vdW-DF2 relaxation of a slab in our DFT code (60 atoms): 35 s on 16 vCPUs (Intel Xeon).", "rev-vdW-DF2 single point on a slab in our DFT code, with a search for lower electronic states, 3 runs (60 to 63 atoms): 17 to 347 s each on 16 vCPUs (AMD EPYC, Intel Xeon).", "r²SCAN+rVV10 single point on a slab in our DFT code, with a search for lower electronic states, 2 runs (60 to 63 atoms): 61 to 86 s each on 16 vCPUs (AMD EPYC).", "optB88-vdW single point on a slab in our DFT code, with a search for lower electronic states, 2 runs (60 to 63 atoms): 27 to 101 s each on 16 vCPUs (AMD EPYC, Intel Xeon).", "RPBE single point on a slab in our DFT code, with a search for lower electronic states, 2 runs (60 to 63 atoms): 34 to 37 s each on 16 vCPUs (AMD EPYC, Intel Xeon).", "searches for saddles and their ends with a learned potential, and not DFT (63 atoms): 20 s on one shared H100.", "rev-vdW-DF2 force constants of an adsorbate by finite differences in our DFT code (63 atoms): 123 s on 16 vCPUs (AMD EPYC)."]}